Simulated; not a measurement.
{"formula": "BaCaSe2", "space_group": "R3m", "property": "electric field gradients and quadrupole couplings", "method": {"name": "r²SCAN+rVV10", "program": "dft", "known_error": "In our tests on 74 crystals, 83 quadrupole couplings of various elements lay typically 10% from the measured ones, and within 25% four times in five, though small ones can be far off."}, "notes": ["The gradients are for atoms at rest. Vzz is the tensor's principal value of largest size. A coupling is the size of eQVzz/h, for the isotope's tabulated quadrupole moment Q (Stone, IAEA, INDC(NDS)-0833, 2021). A site's number counts its element's sites in the structure's order.", "The remaining notes are on the crystal's structure and ground state.", "The gap in r²SCAN+rVV10 is typically 20 to 30% too narrow, by our tests."], "structure": {"cell": {"a": 4.322, "c": 22.647}, "sites": [["Ba", "3a", 0, 0, 0], ["Ca", "3a", 0, 0, 0.1694], ["Se", "3a", 0, 0, 0.5757], ["Se", "3a", 0, 0, 0.7608]], "relaxed_in": "r²SCAN+rVV10", "starting_structure": "a calculated one from the Alexandria database"}, "values": {"sites": {"Ba": {"Vzz_1e21_V_per_m2": -10.6, "asymmetry": 0.0, "Vzz_axis": "along c", "isotope": "137Ba", "quadrupole_coupling_size_MHz": 60.3, "highest_NQR_line_MHz": 30.2}, "Ca": {"Vzz_1e21_V_per_m2": 0.34, "asymmetry": 0.0, "isotope": "43Ca", "quadrupole_coupling_size_MHz": 0.331, "highest_NQR_line_MHz": 0.071}, "Se1": {"Vzz_1e21_V_per_m2": -0.34, "asymmetry": 0.0}, "Se2": {"Vzz_1e21_V_per_m2": 1.02, "asymmetry": 0.0}}}, "ground_state": {"method": "r²SCAN+rVV10", "program": "dft", "energy_above_hull_meV_per_atom": 101, "magnetic_order": "none"}, "run_times": {"this_property": ["r²SCAN+rVV10 single point with electric field gradients (4 atoms, 392 k-points): 15 s on 4 vCPUs (Intel Xeon)."]}}